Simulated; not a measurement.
{"formula": "FePdIrO6", "space_group": "P-31c", "property": "magnetic ground state among collinear orders", "method": {"name": "r²SCAN+U (U = 2.5 eV on Fe)", "program": "The DFT code, and the DFT code for spin–orbit coupling, in r²SCAN's locally collinear form", "known_error": "On oxides and halides with a U in our tests, it told rightly whether a magnet has a net moment or is an antiferromagnet in 158 of 184, missed measured ordered moments by 0.3 μB on average, and gave an order to 10 of 11 that really have none. Its competing phases and elements may have used any of our builds. Put on one zero, their energies agreed within 0.13 meV per atom in nine of ten, but about one magnetic run in fifty ended in another state."}, "notes": ["The moments are spins alone, and a site's is that within a sphere whose radius is about 0.4 of its atom's shortest bond. That holds only a third to three quarters of a 4d or 5d ion's spin.", "The values with spin–orbit coupling rest on a further run, with no atom moved and the spins started along c. All the others leave it out.", "The polarisation is averaged over about 0.1 eV.", "Moments that are too large can reverse the polarisation's sign, as they do in iron.", "The magnetic orders were compared without spin–orbit coupling, which is strong on Ir, and can change which is lowest."], "caution": "Some of these results are doubtful; see the notes after them.", "values": {"magnetic_order": "ferrimagnetic", "kind_of_order_is_decided_in_this_method": true, "net_moment_μB_per_formula_unit": 3.0, "magnetisation_T": 0.37, "site_moments_μB": {"Fe": 3.81, "Pd": 0.12, "Ir": -0.63, "O": -0.06}, "spin_polarisation_at_fermi_level_percent": 72, "with_spin_orbit": {"sizes_of_spin_moments_μB": {"Fe": 3.82, "Ir": 0.53}, "net_spin_moment_μB_per_formula_unit": 3.31}, "without_it_on_the_same_k_points": {"sizes_of_spin_moments_μB": {"Fe": 3.81, "Ir": 0.64}, "net_spin_moment_μB_per_formula_unit": 3.0}, "list_of_orders": [{"order": "the ground state's order (spins opposed in all of the Fe–Ir pairs at 2.90 Å and all at 4.32 Å)", "energy_meV_per_magnetic_atom": -43}, {"order": "spins opposed in all of the Fe–Ir pairs at 2.90 Å and none at 4.32 Å", "energy_meV_per_magnetic_atom": -37}, {"order": "spins opposed in 2/3 of the Fe–Ir pairs at 2.90 Å and none at 4.32 Å", "energy_meV_per_magnetic_atom": -29}, {"order": "spins opposed in 2/3 of the Fe–Ir pairs at 2.90 Å and all at 4.32 Å", "energy_meV_per_magnetic_atom": -25}, {"order": "parallel spins", "energy_meV_per_magnetic_atom": 0}]}, "structure": {"cell": {"a": 5.028, "c": 8.585}, "sites": [["Fe", "2c", "1/3", "2/3", 0.25], ["Pd", "2b", 0, 0, 0], ["Ir", "2d", "2/3", "1/3", 0.25], ["O", "12i", 0.0034, 0.3489, 0.6268]], "relaxed_in": "r²SCAN+U (U = 2.5 eV on Fe)", "starting_structure": "a calculated one from the Alexandria database"}, "ground_state": {"method": "r²SCAN+U", "program": "The DFT code, and the DFT code for spin–orbit coupling, in r²SCAN's locally collinear form", "energy_above_hull_meV_per_atom": 84}, "notes_on_the_results": {"notes": ["By their coarse meshes of k-points, the list's energies can be several meV off.", "Spins are opposed in all of the Fe–Ir pairs at 2.90 Å.", "This is the lowest state found from 16 collinear starts. The list's distances and energies, per Fe or Ir atom, are from rougher runs with fewer k-points, on the structure relaxed from parallel spins. With the two compared states relaxed and with the full k-points, this state lies 45 meV per Fe or Ir atom below parallel spins. The list leaves out further states, from −11.7 up.", "The electrons with a U may settle in several states, and this is the lowest that a search found in this cell.", "The minority spin has a gap of 0.28 eV, with the Fermi level within 0.05 eV of its lower edge.", "The crystal comes out as a metal with its U, which suits insulators: a U favours moments, and an order of charges or orbitals that would open a gap can be missed.", "That build's U acts on slightly different orbitals, and its runs started from the ground state's moments, but not from its filling of the orbitals. Of the runs with and without the coupling, the DFT code warned, as it usually does for a metal with a U, that a state with another order of spins, orbitals or charges may be lower and have a gap.", "With spin–orbit coupling, Ir's spin density can point many ways within each atom, and r²SCAN has no unique form for that. The run with it takes the locally collinear form, which follows the spin's direction at each point. The gap and Ir's spin can depend strongly on that choice, and on the code. The projected form, which is the DFT code's default and takes only the spin along one axis, tends to give narrower gaps, and the multicollinear form wider ones. None is known to be the most accurate.", "The integral of the spin density's size, whatever its direction, is 5.53 μB per formula unit with the coupling and 5.82 without it."]}}